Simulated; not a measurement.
{"formula": "CdCN3H6Br3", "space_group": "C2/c", "property": "large polarons", "method": {"name": "r²SCAN+rVV10, by Fröhlich's model and Feynman's solution of it, from the band masses, the Born charges and the vibrations at Γ, with the response to a field in r²SCAN", "program": "dft", "known_error": "In our tests on six simple semiconductors and halides, the electrons' coupling lay within 20% of the value that follows from measurements in five (listed by Devreese, arXiv:cond-mat/0004497) and was half of it in CuCl (whose measured phonon we took from memory), and holes, edges of d or f bands and compounds of Pb, Bi or Po weren't tested."}, "notes": ["Spin–orbit coupling is left out. Where an edge is made of the levels of Br, other than s levels, it can change that carrier's mass severalfold, and the other values change with the mass.", "Masses are in electron masses, at the polar phonons' energy from each band edge, and α is the Fröhlich coupling. The model leaves out short-range forces, which can trap a carrier whatever its α.", "Here k is in the reciprocal vectors of the cell that is given.", "The remaining notes are on the crystal's structure and ground state.", "The gap in r²SCAN+rVV10 is typically 20 to 30% too narrow, by our tests."], "caution": "Some of these results are doubtful; see the notes after them.", "values": {"electron_frohlich_coupling": 3.67, "electron_polaron_binding_meV": 102, "electron_polaron_mass_m_e": 1.1, "hole_frohlich_coupling": null, "hole_polaron_binding_meV": null, "hole_polaron_mass_m_e": null, "mean_longitudinal_polar_phonon_meV": 26}, "structure": {"cell": {"a": 7.485, "b": 16.023, "c": 7.387, "beta": 109.73}, "sites": [["Cd", "4e", 0, 0.0493, 0.25], ["C", "4e", 0, 0.6855, 0.25], ["N", "4e", 0, 0.7685, 0.25], ["N", "8f", 0.0191, 0.3561, 0.9109], ["H", "8f", 0.0074, 0.1997, 0.8701], ["H", "8f", 0.0243, 0.3254, 0.0321], ["H", "8f", 0.0347, 0.4187, 0.9151], ["Br", "4e", 0, 0.2108, 0.25], ["Br", "8f", 0.2376, 0.0449, 0.6461]], "relaxed_in": "r²SCAN+rVV10", "starting_structure": "a calculated one from the Materials Project"}, "ground_state": {"method": "r²SCAN+rVV10", "program": "dft", "energy_above_hull_meV_per_atom": 20, "magnetic_order": "none"}, "notes_on_the_results": {"notes": ["ε∞ is 3.08 and ε₀ is too large to be sure of, and 1/ε∞ − 1/ε₀, as a mean over directions, is 0.217. The longitudinal polar modes that screen most lie between 9 and 57 meV. One mean stands for them only roughly.", "Electrons, at Γ: the conductivity mass is 0.46, and α uses ⟨√m⟩² = 0.46. Summed over the polar modes, α is 3.67, and with a mean phonon of 26 meV the length √(ħ/2mω) is 17.7 Å. The polaron is bound by 102 meV, and its mass is 1.1.", "Holes, at a point near k = (0.22, 0.86, 0.39): the conductivity mass is 1.6, and α uses ⟨√m⟩² = 2.4. Summed over the polar modes, α is 7.72, and with a mean phonon of 25 meV the length √(ħ/2mω) is 7.9 Å. The polaron is bound by 235 meV, and its mass is 580. With the band's anisotropy, the coupling is taken to add to the polaron's mass as α = 12.65 would in a round band. By direction and band, the masses run from about 0.64 to 11 or more, so one mass stands for them only roughly. The polaron's binding and mass are unsure, since so strongly coupled a carrier may well trap itself and hop, which a large polaron's model doesn't describe. None of these numbers for the holes counts as a value, since in r²SCAN+rVV10 another valley at a point near k = (0.02, 0, −0.03), or a flat stretch of the band, lies within 0.05 eV of their edge, and the model leaves that out.", "The lowest vibration at Γ, at 18 cm⁻¹, is too near zero to tell whether the crystal would distort."]}, "run_times": {"this_property": ["r²SCAN+rVV10 finite-difference Γ-point phonons with their ground state (28 atoms, 3×3×3 k-mesh): 2.8 min on 16 vCPUs (AMD EPYC).", "r²SCAN DFPT permittivity and Born charges with their ground state (28 atoms, 3×3×3 k-mesh, further k-points of its own for the field's response): 23 s on 16 vCPUs (AMD EPYC).", "r²SCAN+rVV10 single point with band energies, 5 runs (28 atoms, 3×3×3 k-mesh): from 6 s (bands at 1 k-point) to 25 s (bands at 393 k-points) on 16 vCPUs (AMD EPYC), summing to 62 s.", "Together these used 67 vCPU-minutes."]}}